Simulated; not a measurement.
{"formula": "NbRh2Zn", "space_group": "I4/mmm", "property": "relaxed structure and formation energy", "method": {"name": "r²SCAN", "program": "dft", "known_error": "On alloys and other crystals with few anions or none in our tests, it missed measured formation enthalpies by 0.05 eV per atom and volumes by 1.5% on average. Its competing phases and elements may have used any of our builds. Put on one zero, their energies agreed within 0.13 meV per atom in nine of ten, but about one magnetic run in fifty ended in another state."}, "notes": ["The hull is built from a list of measured and predicted phases of these elements, in the same method. Most of those were relaxed by a learned potential and then loosely by DFT, which in a few left the potential's cell as it was.", "In our tests the cohesive energies of 22 transition metals missed by 0.4 eV per atom on average, and a compound carries its elements' errors in proportion.", "The states at the Fermi level are averaged over about 0.1 eV.", "The formation energy is relative to bcc Nb, fcc Rh and hcp Zn."], "structure": {"cell": {"a": 4.081, "c": 6.993}, "sites": [["Nb", "2a", 0, 0, 0], ["Rh", "4d", 0, 0.5, 0.25], ["Zn", "2b", 0, 0, 0.5]], "relaxed_in": "r²SCAN", "before_relaxation": {"source": "a calculated one from the Open Quantum Materials Database", "space_group": "I4/mmm", "cell": {"a": 4.104, "c": 7.102}, "sites": [["Nb", "2a", 0, 0, 0], ["Rh", "4d", 0, 0.5, 0.25], ["Zn", "2b", 0, 0, 0.5]]}}, "values": {"formation_energy_eV_per_atom": -0.595, "energy_above_hull_meV_per_atom": 0, "cohesive_energy_eV_per_atom": 5.29, "band_gap_eV": 0.0, "states_at_fermi_level_per_eV_per_atom": 0.34, "unenhanced_sommerfeld_coefficient_mJ_per_K2_per_mol_of_atoms": 0.8, "density_g_per_cm3": 10.38, "volume_Å3_per_atom": 14.56, "magnetic_order": "none", "dimensions_of_bonding": 3, "is_polar": false, "nearest_neighbours_Å": {"Nb–Rh": 2.69, "Rh–Zn": 2.69}, "neighbours": {"Nb": "8 Rh at 2.69 Å and 4 Zn at 2.89 Å [cuboctahedron]", "Rh": "4 Nb at 2.69 Å, 4 Zn at 2.69 Å and 4 Rh at 2.89 Å [cuboctahedron]", "Zn": "8 Rh at 2.69 Å and 4 Nb at 2.89 Å [cuboctahedron]"}, "lowest_mixture_of_other_formulas": [{"formula": "NbRh4Zn3", "space_group": "P4/mmm", "share_of_atoms": 0.667, "formation_energy_eV_per_atom": -0.595, "structure_is_from": "Alexandria"}, {"formula": "Nb2Rh", "space_group": "P4_2/mnm", "share_of_atoms": 0.2, "formation_energy_eV_per_atom": -0.365, "structure_is_from": "Alexandria"}, {"formula": "NbRh3", "space_group": "P6_3/mmc", "share_of_atoms": 0.133, "formation_energy_eV_per_atom": -0.582, "structure_is_from": "the Materials Project"}], "energy_above_that_mixture_meV_per_atom": -48}, "notes_on_the_results": {"notes": ["DFT reaches this structure both by itself and after a learned potential has taken the relaxation's first steps. No distortion of lower symmetry was looked for, except any that an order of spins or orbitals brings, so the crystal may be unstable against one.", "Another structure of this formula, one from the Materials Project in space group Fm-3m, lies 53 meV per atom above the crystal.", "No lower state came from starting with parallel or opposed spins."]}, "run_times": {"relaxation_and_ground_state": ["The learned potential PET-MAD, first guess at the structure, which DFT may not use (4 atoms): 13 s on 4 vCPUs (Intel Xeon).", "r²SCAN single point, 9 runs: from 5 s (4 atoms, 144 k-points, spin-polarised) to 17 s (8 atoms, 288 k-points, spin-polarised, light settings) on 4 vCPUs (AMD EPYC), summing to 72 s.", "r²SCAN relaxation, 3 runs (4 atoms): from 7 s (245 k-points, 4 steps) to 9 s (9×9×9 k-mesh, 6 steps) on 4 vCPUs (AMD EPYC), summing to 24 s.", "r²SCAN relaxation (4 atoms, 3,888 k-points, 5 steps): 11 s on 16 vCPUs (AMD EPYC).", "r²SCAN single point with band energies (4 atoms, 800 k-points, bands at 301 k-points): 12 s on 4 vCPUs (AMD EPYC).", "Together these used 11 vCPU-minutes."]}}